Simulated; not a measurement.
{"formula": "CaIn2Ga2", "space_group": "I4/mmm", "property": "relaxed structure and formation energy", "method": {"name": "r²SCAN", "program": "dft", "known_error": "On alloys and other crystals with few anions or none in our tests, it missed measured formation enthalpies by 0.05 eV per atom and volumes by 1.5% on average. Its competing phases and elements may have used any of our builds. Put on one zero, their energies agreed within 0.13 meV per atom in nine of ten, but about one magnetic run in fifty ended in another state."}, "notes": ["A learned potential took the relaxation's first steps, and DFT finished it. No distortion of lower symmetry was looked for, except any that an order of spins or orbitals brings, so the crystal may be unstable against one.", "The hull is built from a list of measured and predicted phases of these elements, in the same method. Most of those were relaxed by a learned potential and then loosely by DFT, which in a few left the potential's cell as it was.", "The states at the Fermi level are averaged over about 0.1 eV.", "The formation energy is relative to fcc Ca, tetragonal In and α-Ga.", "Our list of phases has no other structure of this formula, so none was compared."], "values": {"formation_energy_eV_per_atom": -0.349, "energy_above_hull_meV_per_atom": 40, "cohesive_energy_eV_per_atom": 2.86, "band_gap_eV": 0.0, "states_at_fermi_level_per_eV_per_atom": 0.24, "unenhanced_sommerfeld_coefficient_mJ_per_K2_per_mol_of_atoms": 0.56, "density_g_per_cm3": 5.73, "volume_Å3_per_atom": 23.71, "magnetic_order": "none", "dimensions_of_bonding": 3, "is_polar": false, "nearest_neighbours_Å": {"Ga–Ga": 2.43, "In–Ga": 2.8, "Ca–Ga": 3.47}, "neighbours": {"Ca": "8 Ga at 3.47 Å and 8 In at 3.63 Å", "In": "4 Ga at 2.80 Å, 4 In at 3.25 Å and 4 Ca at 3.63 Å [distorted cuboctahedron]", "Ga": "1 Ga at 2.43 Å, 4 In at 2.80 Å and 4 Ca at 3.47 Å"}, "lowest_mixture_of_other_formulas": [{"formula": "CaGa4", "space_group": "I4/mmm", "share_of_atoms": 0.5, "formation_energy_eV_per_atom": -0.422, "structure_is_from": "the Materials Project"}, {"formula": "CaIn2", "space_group": "P6_3/mmc", "share_of_atoms": 0.3, "formation_energy_eV_per_atom": -0.594, "structure_is_from": "the Materials Project"}, {"formula": "In", "share_of_atoms": 0.2}], "energy_above_that_mixture_meV_per_atom": 40}, "structure": {"cell": {"a": 4.595, "c": 11.231}, "sites": [["Ca", "2a", 0, 0, 0], ["In", "4d", 0, 0.5, 0.25], ["Ga", "4e", 0, 0, 0.392]], "relaxed_in": "r²SCAN", "before_relaxation": {"source": "a calculated one from the Alexandria database", "space_group": "I4/mmm", "cell": {"a": 4.631, "c": 11.477}, "sites": [["Ca", "2a", 0, 0, 0], ["In", "4d", 0, 0.5, 0.25], ["Ga", "4e", 0, 0, 0.3923]]}}, "notes_on_the_results": {"notes": ["The relaxed crystal is itself among the listed phases, one built by analogy with a form of CaGa₂Al₂.", "No moments survive from a start with parallel spins.", "Its electrons could fill whole bands, but these overlap the next by at least 0.85 eV."]}, "run_times": {"relaxation_and_ground_state": ["The learned potential PET-MAD, first guess at the structure, which DFT may not use (5 atoms): 13 s on 4 vCPUs (AMD EPYC).", "r²SCAN single point, 4 runs (5 atoms): from 8 s (256 k-points, light settings) to 15 s (864 k-points) on 4 vCPUs (Intel Xeon), summing to 47 s.", "r²SCAN relaxation (5 atoms, 400 k-points, 6 steps): 17 s on 4 vCPUs (Intel Xeon).", "r²SCAN relaxation (5 atoms, 864 k-points, 4 steps): 6 s on 16 vCPUs (AMD EPYC).", "r²SCAN single point with band energies (5 atoms, 400 k-points, bands at 153 k-points): 22 s on 4 vCPUs (Intel Xeon).", "Together these used 8.2 vCPU-minutes."]}}